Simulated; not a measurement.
{"material": "amorphous Hf₃₇Ta₃₁Al₂₅Zr₇ oxide", "nominal_atomic_percent": {"Al": 8.25, "Hf": 12.21, "O": 67.0, "Ta": 10.23, "Zr": 2.31}, "how_its_cells_were_made": "The learned potential PET-MAD-S 1.6 cooled 6 melts of about 98 atoms (starting temperature 4300 to 4500 K) at 95 to 98 K/ps, with its pressure corrected to DFT's, to 45% of their starting temperature, and then to 300 K in a few ps. VASP, in r²SCAN+rVV10 without spin, then relaxed each glass's atoms and volume at 0 K. Springs kept the hot anions from pairing. So fast a quench leaves more disorder than a real glass has, and the composition may really crystallise or unmix.", "cell": "Number 2 of 6. One cell's values scatter about the glass's.", "atoms_in_the_cell": {"Al": 8, "Hf": 12, "O": 67, "Ta": 10, "Zr": 3}, "structure": {"method": "A learned potential's quench, last relaxed in r²SCAN+rVV10 by our DFT code.", "cubic_cell_side_angstrom": 10.611, "positions_angstrom": {"Al": [[0.27, 7.61, 7.02], [1.42, 10.1, 9.16], [7.81, 8.36, 5.97], [9.61, 0.2, 4.65], [1.73, 7.37, 9.54], [9.69, 2.71, 4.53], [6.52, 0.74, 4.52], [4.17, 6.55, 0.93]], "Hf": [[4.87, 6.82, 8.23], [3.76, 9.93, 0.37], [2.08, 2.75, 10.38], [7.86, 2.12, 2.12], [10.31, 3.84, 7.9], [0.76, 5.4, 5.09], [7.84, 4.97, 5.0], [9.26, 1.36, 9.82], [4.27, 6.74, 4.54], [2.96, 10.05, 3.62], [4.88, 9.8, 6.38], [0.13, 10.6, 1.74]], "O": [[9.16, 7.96, 7.18], [8.95, 2.38, 7.95], [4.48, 7.79, 6.36], [2.87, 6.42, 8.45], [9.47, 6.38, 4.38], [10.05, 8.54, 1.93], [5.57, 1.45, 5.91], [3.51, 3.51, 9.17], [8.2, 1.29, 5.23], [3.67, 3.33, 4.04], [8.21, 8.4, 9.73], [7.95, 0.22, 8.72], [9.6, 4.09, 5.75], [1.32, 4.14, 1.33], [4.45, 5.02, 7.03], [2.75, 0.84, 10.03], [4.38, 10.56, 2.2], [5.0, 10.15, 4.35], [1.27, 1.72, 1.58], [2.07, 9.88, 1.78], [0.61, 5.86, 7.04], [0.09, 10.48, 10.26], [1.27, 4.54, 9.16], [0.11, 7.0, 10.37], [4.63, 8.19, 1.36], [5.55, 0.14, 8.08], [9.07, 5.29, 8.24], [6.62, 8.15, 7.82], [2.36, 8.9, 10.08], [0.68, 3.66, 3.9], [6.08, 2.31, 3.42], [2.45, 6.54, 0.49], [7.39, 6.64, 5.97], [8.84, 0.63, 1.05], [6.02, 10.19, 0.35], [6.27, 3.73, 1.29], [5.06, 5.79, 10.23], [0.29, 2.45, 9.52], [8.98, 9.06, 4.75], [0.05, 1.43, 5.56], [5.76, 4.89, 4.31], [1.3, 3.49, 6.68], [7.9, 6.04, 10.31], [4.78, 8.6, 9.34], [7.14, 0.07, 2.95], [8.26, 2.91, 0.18], [3.14, 8.12, 3.85], [2.97, 10.43, 5.87], [5.92, 7.81, 3.81], [2.16, 1.35, 4.08], [6.53, 5.64, 8.26], [6.97, 3.61, 6.21], [9.5, 5.9, 1.68], [1.06, 6.53, 3.06], [8.46, 3.58, 3.46], [7.4, 8.14, 1.72], [1.37, 0.63, 7.78], [6.85, 9.84, 5.89], [2.72, 5.54, 5.13], [6.31, 2.84, 8.7], [3.56, 3.06, 1.56], [3.4, 2.58, 6.74], [0.86, 7.72, 5.36], [0.48, 9.9, 3.84], [9.67, 1.35, 3.2], [4.29, 5.66, 2.47], [1.02, 8.51, 8.24]], "Ta": [[5.9, 9.2, 2.56], [8.79, 7.44, 0.76], [8.03, 6.8, 8.4], [1.9, 1.42, 6.24], [5.01, 3.84, 2.67], [10.39, 7.99, 3.83], [2.08, 2.82, 2.9], [6.53, 9.59, 9.29], [0.78, 5.9, 1.31], [2.7, 4.48, 7.81]], "Zr": [[6.68, 4.29, 9.95], [4.99, 3.44, 5.77], [7.15, 1.65, 7.33]]}}, "density": {"method": "The volume that VASP's r²SCAN+rVV10 gave after the learned potential's quench.", "known_error": "It was 4% from the measured density (root mean square) in 45 oxide glasses and dense films.", "g_per_cm3": 7.66}, "thermal_conductivity": {"method": "Calculated by the harmonic theory of Allen and Feldman, in r²SCAN+rVV10 without spin, by our plane-wave PAW DFT code. That relaxed the cell's atoms again at its volume, to 0.003 eV/Å, and found its force constants by perturbation theory, at 500 eV and Γ. They were interpolated to 4×4×4 wavevectors, with the long-ranged forces of the Born charges. A mode's diffusivity sums its couplings to the others by the heat flux, and we gave that sum's delta function a Gaussian's standard deviation of 1.3 meV, which is four spacings of the lower half of the modes. The modes have Bose–Einstein statistics, and the structure is frozen at every temperature. Anharmonicity, the long free paths of sound waves, any electrons' heat and a film's interfaces are left out.", "known_error": "It usually reads low, and it failed its check on films. For about 55 bulk oxide glasses at room temperature, it gave a median 0.8 of the measured value, and 0.65 to 1.1 for eight in ten. About a quarter of those were measured as diffusivities, which we multiplied by our own heat capacities. For 19 oxide and nitride films the median was 0.8 too, but that range was 0.5 to 1.6, and it predicted the changes between one laboratory's films no better than assuming none. In–Zn and In–Ga–Zn oxides read 0.45 to 0.75, and no oxide of Hf or Zr could be checked. Other temperatures are nearly unchecked, and the cold values can be much lower still, as Si₃N₄'s was at 100 K.", "at_300_k_w_per_m_k": 0.867, "along_x_y_and_z_at_300_k_w_per_m_k": [0.879, 0.842, 0.881], "by_temperature_w_per_m_k": {"100 K": 0.403, "150 K": 0.568, "200 K": 0.698, "250 K": 0.795, "300 K": 0.867, "400 K": 0.96, "500 K": 1.01, "600 K": 1.04}}, "dielectric_response": {"method": "Perturbation theory in r²SCAN+rVV10 by our DFT code, on a shifted 2×2×2 mesh, with the ions' part from the harmonic modes at Γ. One soft mode can dominate that part in a cell.", "known_error": "These weren't themselves checked against measurements. In 356 oxide cells both constants were a median 2% above those of a method in VASP, whose static constant erred by about 25% against measured oxides. That one was 1.6 to 1.8 times too high for five of nine films with much La or Zr, and only 0.4 to 0.6 of the four highest measured constants, those of Nb₂O₅, SrTa₂O₆, LaLuO₃ and a bismuth borate.", "electronic_dielectric_constant": 4.24, "static_dielectric_constant": 20.5, "mean_born_charges_e": {"Al": 3.14, "Hf": 5.06, "O": -2.38, "Ta": 5.78, "Zr": 5.28}}, "run_times": ["r²SCAN+rVV10 relaxation, perturbation theory with a field and Allen–Feldman sums in our DFT code (100 atoms): 527 s on 16 vCPUs (AMD EPYC)."]}